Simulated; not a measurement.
{"formula": "Sc3Rh4Ge", "space_group": "P4/mmm", "property": "relaxed structure and formation energy", "method": {"name": "r²SCAN", "program": "dft", "known_error": "On alloys and other crystals with few anions or none in our tests, it missed measured formation enthalpies by 0.05 eV per atom and volumes by 1.5% on average. Its competing phases and elements may have used any of our builds. Put on one zero, their energies agreed within 0.13 meV per atom in nine of ten, but about one magnetic run in fifty ended in another state."}, "notes": ["A learned potential took the relaxation's first steps, and DFT finished it. No distortion of lower symmetry was looked for, except any that an order of spins or orbitals brings, so the crystal may be unstable against one.", "The hull is built from a list of measured and predicted phases of these elements, in the same method. Most of those were relaxed by a learned potential and then loosely by DFT, which in a few left the potential's cell as it was.", "In our tests the cohesive energies of 22 transition metals missed by 0.4 eV per atom on average, and a compound carries its elements' errors in proportion.", "The states at the Fermi level are averaged over about 0.1 eV.", "A label such as Sc1 counts that element's sites, in the structure's order.", "The formation energy is relative to hcp Sc (ferromagnetic in r²SCAN, unlike the real metal; the moments lower that metal by about 40 meV per Sc atom), fcc Rh and diamond Ge.", "Our list of phases has no other structure of this formula, so none was compared."], "structure": {"cell": {"a": 4.467, "c": 6.286}, "sites": [["Sc", "1a", 0, 0, 0], ["Sc", "1b", 0, 0, 0.5], ["Sc", "1c", 0.5, 0.5, 0], ["Rh", "4i", 0, 0.5, 0.2551], ["Ge", "1d", 0.5, 0.5, 0.5]], "relaxed_in": "r²SCAN", "before_relaxation": {"source": "a calculated one from the Alexandria database", "space_group": "P4/mmm", "cell": {"a": 4.48, "c": 6.381}, "sites": [["Sc", "1a", 0, 0, 0], ["Sc", "1b", 0, 0, 0.5], ["Sc", "1c", 0.5, 0.5, 0], ["Rh", "4i", 0, 0.5, 0.2543], ["Ge", "1d", 0.5, 0.5, 0.5]]}}, "values": {"formation_energy_eV_per_atom": -0.965, "energy_above_hull_meV_per_atom": 39, "cohesive_energy_eV_per_atom": 5.68, "band_gap_eV": 0.0, "states_at_fermi_level_per_eV_per_atom": 0.43, "unenhanced_sommerfeld_coefficient_mJ_per_K2_per_mol_of_atoms": 1.01, "density_g_per_cm3": 8.2, "volume_Å3_per_atom": 15.68, "magnetic_order": "none", "dimensions_of_bonding": 3, "is_polar": false, "nearest_neighbours_Å": {"Rh–Ge": 2.71, "Sc–Rh": 2.71}, "neighbours": {"Sc1": "8 Rh at 2.75 Å and 6 Sc (2 at 3.14 and 4 at 3.16 Å)", "Sc2": "8 Rh at 2.71 Å, 2 Sc at 3.14 Å and 4 Ge at 3.16 Å", "Sc3": "8 Rh at 2.75 Å, 2 Ge at 3.14 Å and 4 Sc at 3.16 Å", "Rh": "6 Sc (2 at 2.71 and 4 at 2.75 Å), 2 Ge at 2.71 Å and 6 Rh (1 at 3.08, 4 at 3.16 and 1 at 3.21 Å)", "Ge": "8 Rh at 2.71 Å and 6 Sc (2 at 3.14 and 4 at 3.16 Å)"}, "lowest_mixture_of_other_formulas": [{"formula": "ScRh", "space_group": "Pm-3m", "share_of_atoms": 0.517, "formation_energy_eV_per_atom": -1.075, "structure_is_from": "the Materials Project"}, {"formula": "Sc4Rh7Ge6", "space_group": "Im-3m", "share_of_atoms": 0.283, "formation_energy_eV_per_atom": -0.982, "structure_is_from": "the Materials Project"}, {"formula": "Sc2Rh5Ge", "space_group": "Pbam", "share_of_atoms": 0.2, "formation_energy_eV_per_atom": -0.852, "structure_is_from": "Alexandria"}], "energy_above_that_mixture_meV_per_atom": 39}, "notes_on_the_results": {"notes": ["The relaxed crystal is itself among the listed phases, one from Alexandria.", "No lower state came from starting with parallel or opposed spins."]}, "run_times": {"relaxation_and_ground_state": ["The learned potential PET-MAD, first guess at the structure, which DFT may not use (8 atoms): 14 s on 4 vCPUs (AMD EPYC).", "r²SCAN single point, 11 runs: from 6 s (8 atoms, 256 k-points, light settings) to 34 s (16 atoms, 128 k-points, spin-polarised, light settings) on 4 vCPUs (AMD EPYC), summing to 3.0 min.", "r²SCAN relaxation (8 atoms, 294 k-points, 6 steps): 16 s on 4 vCPUs (AMD EPYC).", "r²SCAN relaxation (8 atoms, 720 k-points, 4 steps): 10 s on 16 vCPUs (AMD EPYC).", "r²SCAN single point with band energies (8 atoms, 392 k-points, bands at 186 k-points): 16 s on 4 vCPUs (AMD EPYC).", "Together these used 18 vCPU-minutes."]}}